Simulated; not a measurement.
{"material": "amorphous Ge₄₁Te₅₉", "family": "selector and phase-change alloys", "design": {"base": "Te", "second": "Ge", "second_percent": 41, "third": null, "third_percent": 0, "fourth": null, "fourth_percent": 0}, "nominal_atomic_percent": {"Ge": 41.0, "Te": 59.0}, "method": "A learned potential (a NEP) cooled 6 melts of about 100 atoms (starting temperature 1200 K) at 0.7 to 6.3 K/ps, under 0.3 GPa, and another, PET-MAD, annealed them. r²SCAN+rVV10 then relaxed each glass's atoms and volume at 0 K. The melts were cooled under a load, which was chosen to bring six trial glasses near their measured densities. So fast a quench leaves more disorder than a real glass has, and the composition may really crystallise or unmix. VASP then calculated the cells in r²SCAN+rVV10 at one k-point, without spin. A cell counts as relaxed if no force is over 0.15 eV/Å. A learned potential proposes how the ions follow a strain or a field, and directions in which it slides are pinned. That can leave one cell's modulus a fifth too high. The moduli are Voigt's averages, an upper bound. Neighbours are counted within 0.4 Å of the sum of their covalent radii but not across four-membered rings, and their means are over the atoms. The mean bond length averages each kind of bond's median. The formation energy is from the elements' crystals and molecules, whose runs had their own cutoff and k-meshes, with no correction. The electrons' responses are plain r²SCAN's. The spectrum is of independent electrons on a finer mesh, with the empty bands raised by HSE06's shift. Tauc's line is fitted where α is 100,000 to 400,000 per cm. The index is at 1550 nm, from that spectrum alone. The index leaves out the defects' absorption, below the Tauc gap or under 0.25 eV in r²SCAN. A nearly gapless cell's index can be a fifth from the others'.", "check_against_measurements": {"summary": "Against measurements on chalcogenide films and glasses, this method's mean error, and its root-mean-square error in a change, were: density 3% low and 4% (32 cases, and 1 with no value); Young's modulus 14% low and 20% (32 cases); index 7% high and 11% (18 cases); dielectric constant κ 4% high and 24% (8 cases, and 2 with no value); Tauc gap 22% low and 29% (27 cases). Over amorphous materials of all sorts, they were 1% high and 2% for 50 bond lengths, and 1% high and 13% for 53 coordination numbers. Between like materials the Tauc gap did no better than predicting no change. There were too few cases to judge dielectric constant κ. No formation energy or thermal conductivity was compared.", "properties": {"density": {"bar": "met", "least_change_taken_as_resolved": "10%"}, "Young's modulus": {"bar": "missed, with an error in a change of 20%, against a bar of 13% and 44% for predicting no change", "least_change_taken_as_resolved": "22%"}, "refractive index": {"bar": "missed, with an error in a change of 11%, against a bar of 3.5% and 22% for predicting no change", "least_change_taken_as_resolved": "13%"}, "mean bond length": {"bar": "missed, with an error in a change of 2.7% among films, against a bar of 2% and 22% for predicting no change", "least_change_taken_as_resolved": "4%"}, "mean coordination number": {"bar": "missed, with an error in a change of 13% (15% among films), against a bar of 10% and 69% for predicting no change", "least_change_taken_as_resolved": "17%"}}, "failed": {"Tauc gap, between like materials": "an error in a change of 29%, against a bar of 9% and 24% for predicting no change"}}, "remarks": ["Tauc's line is fitted to the cells' mean r²SCAN spectrum of independent electrons, raised by that much, where α is 100,000 to 400,000 cm⁻¹."], "caution": "Some of these results are doubtful; see the notes after them.", "density_g_per_cm3": {"mean": 5.516, "standard_error": 0.056, "cells": 5}, "youngs_modulus_gpa": {"mean": 26.979, "standard_error": 0.973, "cells": 5}, "refractive_index": {"mean": 4.578, "standard_error": 0.143, "cells": 3}, "tauc_gap_ev": {"mean": 0.403, "standard_error": 0.031, "cells": 3}, "mean_coordination": {"mean": 2.84, "standard_error": 0.032, "cells": 5}, "mean_bond_length_angstrom": {"mean": 2.704, "standard_error": 0.02, "cells": 5}, "formation_energy_ev_per_atom": {"mean": 0.055, "standard_error": 0.003, "cells": 5}, "reuss_lower_bound_on_youngs_modulus_gpa": 24.538, "neighbours": {"Ge": {"Ge": {"number": 0.41, "median_distance_angstrom": 2.54}, "Te": {"number": 3.063, "median_distance_angstrom": 2.707}}, "Te": {"Ge": {"number": 2.129, "median_distance_angstrom": 2.707}, "Te": {"number": 0.271, "median_distance_angstrom": 2.829}}}, "spectrum": {"note": "Near and below the gap it includes the defect states that so fast a quench leaves.", "photon_energy_ev": [0.4, 0.9, 1.4, 1.9, 2.4, 2.9, 3.4], "epsilon_2": [2.116, 7.913, 12.32, 13.366, 14.281, 15.128, 15.341]}, "notes_on_the_results": {"remarks": ["4 of the 6 melts showed Bragg peaks at first, and ended amorphous only when cooled again, faster.", "1 of the 6 melts ended with crystallites or stacked layers, and is left out.", "Cell 2 gave no response to a field. Its ε∞ was very uneven or far too large, as a level in the gap can make it, and is left out.", "Cell 3 gave no response to a field. Its gap in r²SCAN is under 0.25 eV, which is too narrow for a finite field.", "HSE06's highest filled and lowest empty levels at Γ, which may be a defect's, lie 0.64, 0.56, 0.63 eV apart in the cells. It puts the six levels on each side of the gap 0.29 eV further apart, on average, than r²SCAN does.", "The cells' own indices are 4.851, 4.411, 4.470, and those cells' mean density is 5.445 g/cm³.", "These cells' mean spectrum absorbs at the index's wavelength (α is about 60,000 cm⁻¹), so that figure is the real part."]}, "run_times": ["melt and quench on a learned NEP in LAMMPS, and an anneal on PET-MAD-S 1.6, 6 runs (100 atoms): 1,029 to 1,489 s each on 4 vCPUs (AMD EPYC).", "r²SCAN+rVV10 relaxation in VASP, 5 runs (100 atoms): 427 to 947 s each on 16 vCPUs (AMD EPYC).", "r²SCAN response to a field in VASP, 2 runs (100 atoms): 2,420 to 4,039 s each on 16 vCPUs (AMD EPYC, Intel Xeon).", "r²SCAN+rVV10 force constants in VASP, 2 runs (100 atoms): 514 to 825 s each on 16 vCPUs (AMD EPYC).", "r²SCAN+rVV10 elastic constants in VASP, 5 runs (100 atoms): 837 to 1,385 s each on 16 vCPUs (AMD EPYC, Intel Xeon).", "HSE06 levels in VASP, 3 runs (100 atoms): 156 to 191 s each on 16 vCPUs (AMD EPYC, Intel Xeon).", "r²SCAN optical spectrum in VASP, 3 runs (100 atoms): 464 to 550 s each on 16 vCPUs (AMD EPYC, Intel Xeon).", "r²SCAN response to a field in VASP, with no result: 56 s on 16 vCPUs (Intel Xeon)."]}